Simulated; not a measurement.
{"formula": "KTaO3", "space_group": "Pm-3m", "property": "the gap and the moments in a hybrid functional", "method": {"name": "a hybrid functional, starting from the crystal as relaxed in r²SCAN", "program": "dft", "settings": {"hybrid": "B3LYP"}, "run_in": "B3LYP", "as_run": ["The DFT code calculated the crystal as relaxed in r²SCAN, with no atom moved, in B3LYP, which has 20% exact exchange at every range, with parameters fitted to molecules."], "in_general": "Bands and any moments are made self-consistent in the hybrid from the ground state's magnetic order, with atoms held and without spin–orbit coupling. The less a crystal screens, the more exact exchange it needs. In our tests against 125 nonmagnetic solids' measured gaps, HSE06 was mostly nearer where PBE0 gave under 5 eV, which averaged 0.5 too wide. PBE0 was nearer above. Beyond 6.5 eV both fell short. The DFT code gives the levels and the moments, and our own scripts find the band edges among them."}, "notes": ["The DFT code calculated the crystal as relaxed in r²SCAN, with no atom moved, in B3LYP, which has 20% exact exchange at every range, with parameters fitted to molecules."], "structure": {"cell": {"a": 3.99}, "sites": [["K", "1a", 0, 0, 0], ["Ta", "1b", 0.5, 0.5, 0.5], ["O", "3c", 0, 0.5, 0.5]], "relaxed_in": "r²SCAN", "starting_structure": "a measured one from the Crystallography Open Database"}, "values": {"band_gap_by_B3LYP_in_eV": 3.93}, "notes_on_the_results": {"notes": ["Band gap (B3LYP): 3.93 eV, indirect, from R to Γ. The least direct gap is 4.55 eV, at Γ. r²SCAN's own gap is 2.62 eV, and its least direct gap is 3.26 eV."]}, "run_times": {"this_calculation": ["B3LYP single point (5 atoms, 128 k-points): 3 s on 16 vCPUs (AMD EPYC)."]}}